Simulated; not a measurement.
{"formula": "KMgF3", "space_group": "Pm-3m", "property": "the optical frequencies, with the atoms that move in each", "method": {"name": "lattice dynamics at Γ, starting from the crystal as relaxed in optB88-vdW", "program": "VASP 6.6.1", "run_in": "optB88-vdW", "as_run": ["VASP calculated the vibrations at Γ from displacements in optB88-vdW, for the relaxed crystal."], "in_general": "The harmonic frequencies at the zone centre of the primitive cell are calculated in the ground state's own method and magnetic order, for a metal or an insulator. They leave out the longitudinal shift, anharmonicity and the rest of the zone, so they can't show that a crystal is stable. Against 15 or more crystals' measurements, r²SCAN's and HSE06's highest frequency was typically 2 or 3% off, more if soft. Our DFT code gives the force constants, or VASP the forces on displaced atoms, from which our own scripts take them. The scripts impose the crystal's symmetry and the acoustic sum rule, and find the modes."}, "notes": ["VASP calculated the vibrations at Γ from displacements in optB88-vdW, for the relaxed crystal."], "structure": {"cell": {"a": 4.005}, "sites": [["K", "1a", 0, 0, 0], ["Mg", "1b", 0.5, 0.5, 0.5], ["F", "3c", 0, 0.5, 0.5]], "relaxed_in": "optB88-vdW", "starting_structure": "a measured one from the Crystallography Open Database"}, "values": {"lowest_optical_vibration_at_Γ_in_cm⁻¹": 156, "highest_vibration_at_Γ_without_the_longitudinal_shift_in_cm⁻¹": 465}, "notes_on_the_results": {"notes": ["Optical vibrations at Γ in cm⁻¹, each with the element that has the largest share of its kinetic energy: 156 (×3, 67% K), 189 (×3, 100% F), 285 (×3, 55% F), 465 (×3, 70% F). In a polar crystal these are the transverse frequencies.", "Each element's frequency in cm⁻¹, if one of its atoms moved in every primitive cell, all in step, with the other atoms held, as a root mean square over sites and directions: K 130, Mg 319 and F 282. The root mean square of all the frequencies at Γ, with the three acoustic ones as zero, is 267 cm⁻¹."]}, "run_times": {"this_calculation": ["VASP, optB88-vdW forces in one displaced cell for Γ phonons, 8 runs (5 atoms, 128 k-points): 21 to 39 s each on 16 vCPUs, summing to 3.9 min."]}}